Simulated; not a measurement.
{"formula": "Ca3Mn2Si3O12", "space_group": "I4_1/a", "property": "phonon spectrum", "method": {"name": "harmonic phonons by finite displacements in r²SCAN+U", "program": "The DFT code for the forces and phonopy 4.13 for the interpolation, with our own scripts for the force constants and sums", "known_error": "In our tests of r²SCAN on magnetic insulators, mostly with a U, the highest optical frequency at Γ, without any longitudinal shift, was typically 1% from the measured one and at worst 35% (17 crystals), and the entropy, which lacks the spins' part, up to 22% too low (4)."}, "notes": ["The force constants are from frozen waves at 2 distinct wavevectors, on a superlattice that is at least 12 Å across.", "The LO–TO splitting is from Born charges and ε∞ found by perturbation theory with PBEsol+U, on the crystal as relaxed in PBEsol+U, with a U of 3.9 eV on Mn, so the longitudinal modes and the highest frequency are less sure than the rest.", "The sums over the modes are given whether or not the crystal survives to each temperature, and leave out anharmonicity, thermal expansion and the spins' part.", "An instability between the calculated wavevectors could be missed, as could a weak one to a uniform strain.", "The Debye temperature is that of a Debye spectrum with the same mean frequency, and can lie far from the usual one, which rests on the sound waves.", "The dispersion's lines are in the reciprocal axes of the conventional cell, and run from Γ up to the wave that doubles the primitive cell. A point with * is interpolated, which is least sure for the lowest branches, and can make a real mode imaginary. At ζ = 0 the longitudinal modes have their shift for that direction. Only the lowest and the highest modes are listed, and … stands for the rest.", "Wavevectors q are in the reciprocal axes of the conventional cell.", "The remaining notes are on the crystal's structure and ground state.", "In our tests on oxides, the gap in r²SCAN with a U missed measured ones by 0.5 eV on average, and was about as often too wide as too narrow.", "r²SCAN+U can choose the wrong magnetic order, or give one to a crystal that really has none.", "With a U, an order of the d orbitals can distort a crystal far more than it really does."], "caution": "Some of these results are doubtful; see the notes after them.", "values": {"has_imaginary_modes": false, "highest_frequency_cm-1": 995, "optical_frequencies_at_gamma_cm-1": [78, 78, 131, 131, 134, 135, 135, 137, 147, 147, 151, 151, 152, 154, 158, 164, 165, 166, 166, 166, 166, 168, 169, 176, 177, 182, 182, 184, 185, 185, 188, 188, 204, 204, 204, 207, 207, 209, 209, 210, 210, 214, 223, 231, 232, 234, 236, 236, 237, 238, 238, 238, 239, 244, 244, 245, 247, 253, 254, 254, 257, 257, 260, 264, 264, 270, 270, 271, 274, 277, 277, 281, 283, 289, 289, 290, 290, 295, 296, 297, 301, 301, 305, 305, 306, 308, 312, 313, 313, 314, 314, 317, 317, 324, 326, 327, 329, 329, 330, 331, 334, 334, 337, 340, 340, 343, 343, 344, 346, 346, 352, 352, 355, 356, 361, 362, 367, 367, 369, 372, 372, 372, 376, 382, 385, 389, 389, 389, 400, 409, 412, 412, 412, 422, 432, 434, 434, 434, 435, 435, 438, 439, 442, 444, 444, 464, 465, 465, 465, 476, 477, 477, 477, 485, 485, 487, 489, 493, 494, 494, 496, 496, 508, 508, 522, 522, 523, 529, 542, 543, 543, 546, 546, 546, 546, 560, 568, 569, 570, 570, 582, 592, 592, 595, 595, 603, 603, 610, 629, 761, 761, 786, 786, 786, 788, 789, 789, 792, 803, 806, 807, 812, 812, 814, 814, 821, 823, 830, 831, 840, 840, 840, 841, 841, 857, 861, 861, 866, 867, 867, 869, 869, 872, 873, 875, 876, 906, 906, 923, 926, 926, 936, 956, 966, 988, 995, 995], "frequencies_at_zone_boundary_cm-1": {"q = (0, 0, 1)": [45, 45, 106, 106, 109, 109, 111, 111, 119, 119, 121, 121, 145, 145, 156, 156, 158, 158, 160, 160, 167, 167, 175, 175, 182, 182, 183, 183, 190, 190, 193, 193, 194, 194, 198, 198, 201, 201, 209, 209, 210, 210, 214, 214, 219, 219, 221, 221, 223, 223, 223, 223, 224, 224, 229, 229, 237, 237, 252, 252, 253, 253, 258, 258, 265, 265, 270, 270, 278, 278, 280, 280, 285, 285, 288, 288, 290, 290, 290, 290, 294, 294, 295, 295, 301, 301, 304, 304, 306, 306, 311, 311, 318, 318, 319, 319, 321, 321, 325, 325, 327, 327, 330, 330, 334, 334, 341, 341, 347, 347, 353, 353, 354, 354, 360, 360, 362, 362, 366, 366, 373, 373, 375, 375, 377, 377, 386, 386, 392, 392, 400, 400, 407, 407, 415, 415, 417, 417, 426, 426, 431, 431, 433, 433, 448, 448, 454, 454, 459, 459, 463, 463, 479, 479, 479, 479, 486, 486, 487, 487, 493, 493, 499, 499, 501, 501, 508, 508, 536, 536, 537, 537, 542, 542, 547, 547, 553, 553, 560, 560, 569, 569, 581, 581, 589, 589, 602, 602, 606, 606, 608, 608, 759, 759, 778, 778, 792, 792, 800, 800, 802, 802, 811, 811, 812, 812, 816, 816, 818, 818, 839, 839, 841, 841, 843, 843, 849, 849, 854, 854, 860, 860, 863, 863, 867, 867, 893, 893, 914, 914, 917, 917, 941, 941, 967, 967, 978, 978, 982, 982]}, "dispersion_cm-1": {"(ζ, 0, 0)": {"ζ = 0": [0, 0, 0, 78, 78, 131, 133, 134, 135, 136, 137, 147, 147, 151, 152, 152, 154, 158, 164, "…", 956, 966, 976, 988, 995, 995], "ζ = 1/2*": [53, 57, 73, 89, 99, 117, 118, 123, 125, 128, 129, 137, 139, 148, 151, "…", 968, 976, 984, 987, 991], "ζ = 1": [45, 45, 106, 106, 109, 109, 111, 111, 119, 119, 121, 121, 145, 145, 156, 156, 158, 158, 160, 160, 167, 167, 175, 175, 182, 182, 183, 183, 190, 190, "…", 917, 917, 941, 941, 967, 967, 978, 978, 982, 982]}, "(ζ, ζ, 0)": {"ζ = 0": [0, 0, 0, 78, 78, 131, 133, 134, 135, 136, 137, 147, 147, 151, 152, 152, 154, 158, 164, "…", 956, 966, 976, 988, 995, 995], "ζ = 1/4*": [37, 40, 74, 76, 93, 118, 126, 127, 131, 136, 136, 137, 139, 148, 150, 153, "…", 968, 972, 989, 990, 994], "ζ = 1/2*": [66, 66, 83, 83, 104, 104, 120, 120, 135, 135, 137, 137, 149, 149, 153, 153, 154, 154, 163, 163, 167, 167, 174, 174, 175, 175, 184, 184, 185, 185, "…", 925, 925, 941, 941, 960, 960, 978, 978, 991, 991]}, "(0, 0, ζ)": {"ζ = 0": [0, 0, 0, 78, 78, 131, 131, 134, 135, 135, 137, 147, 147, 151, 151, 153, 154, 158, 164, 165, 165, 165, 166, 166, "…", 936, 966, 977, 988, 995, 995], "ζ = 1/2*": [33, 33, 82, 82, 98, 121, 123, 126, 126, 136, 136, 137, 138, 147, 147, 157, 157, 158, 158, 162, 167, 167, "…", 949, 968, 978, 986, 988, 988], "ζ = 1": [45, 45, 106, 106, 109, 109, 111, 111, 119, 119, 121, 121, 145, 145, 156, 156, 158, 158, 160, 160, 167, 167, 175, 175, 182, 182, 183, 183, 190, 190, "…", 917, 917, 941, 941, 967, 967, 978, 978, 982, 982]}}, "density_of_states": {"bin_width_cm-1": 50, "percent_of_modes": [0, 2, 4, 9, 9, 11, 11, 8, 6, 8, 5, 5, 2, 0, 0, 4, 6, 5, 2, 2]}, "mean_frequency_cm-1": 439, "mean_frequency_by_element_cm-1": {"Ca": 234, "Mn": 282, "Si": 567, "O": 485}, "debye_temperature_of_the_mean_frequency_K": 843, "widest_gap_cm-1": 130, "branch_groups": [{"branches": 192, "range_cm-1": [0, 629], "kinetic_energy_percent": {"O": 58, "Ca": 19, "Mn": 12, "Si": 11}}, {"branches": 48, "range_cm-1": [759, 995], "kinetic_energy_percent": {"O": 67, "Si": 32}}], "zero_point_energy_meV_per_atom": 81.7, "vibrational_free_energy_meV_per_atom": {"50 K": 82, "100 K": 81, "200 K": 75, "298 K": 63, "600 K": -8, "1000 K": -156}, "vibrational_entropy_J_per_K_mol_atoms": {"50 K": 0.5, "100 K": 2.7, "200 K": 9.0, "298 K": 15.1, "600 K": 29.2, "1000 K": 41.0}, "isochoric_heat_capacity_J_per_K_mol_atoms": {"50 K": 1.3, "100 K": 5.6, "200 K": 13.0, "298 K": 17.3, "600 K": 22.3, "1000 K": 23.9}, "isochoric_specific_heat_at_298_K_J_per_g_K": 0.683, "mean_on_site_force_constant_N_per_m": {"Ca": 150, "Mn": 313, "Si": 667, "O": 272}, "rms_displacement_along_one_axis_at_298_K_Å": {"Ca": 0.078, "Mn": 0.063, "Si": 0.064, "O": 0.079}, "rms_displacement_along_one_axis_at_0_K_Å": {"Ca": 0.046, "Mn": 0.037, "Si": 0.04, "O": 0.054}, "rms_displacement_by_axis_at_298_K_Å": {"Ca": {"c": 0.076, "perpendicular to c": 0.079}, "Mn": {"c": 0.062, "perpendicular to c": 0.064}, "Si": {"c": 0.062, "perpendicular to c": 0.066}, "O": {"c": 0.077, "perpendicular to c": 0.08}}}, "structure": {"origin_choice": 2, "cell": {"a": 12.058, "c": 12.099}, "sites": [["Ca", "8e", 0, 0.25, 0.3726], ["Ca", "16f", 0.1251, 0.0025, 0.7502], ["Mn", "8c", 0, 0, 0], ["Mn", "8d", 0, 0, 0.5], ["Si", "4a", 0, 0.25, 0.125], ["Si", "4b", 0, 0.25, 0.625], ["Si", "16f", 0.1251, 0.4959, 0.7588], ["O", "16f", 0.0377, 0.4478, 0.8534], ["O", "16f", 0.0411, 0.0469, 0.3337], ["O", "16f", 0.0447, 0.1528, 0.0407], ["O", "16f", 0.0501, 0.3434, 0.5386], ["O", "16f", 0.1472, 0.0424, 0.5418], ["O", "16f", 0.1658, 0.4638, 0.0583]], "relaxed_in": "r²SCAN+U (U = 1.7 eV on Mn)", "starting_structure": "a calculated one from the Materials Project"}, "ground_state": {"method": "r²SCAN+U", "program": "dft", "energy_above_hull_meV_per_atom": 5, "magnetic_order": "antiferromagnetic"}, "notes_on_the_results": {"notes": ["The optical frequencies at Γ are without the shift of the longitudinal modes, which takes none above the highest.", "The zone's boundary is listed only where a wave doubles the cell. The softest mode there has 57% of its kinetic energy on O, 21% on Si, 11% on Ca and 11% on Mn, and moves the atoms mostly perpendicular to c. O moves furthest.", "The forces are those of its calculated antiferromagnetic order at 0 K.", "Its d or f orbitals are ordered, and how its modes split depends on which of their states the search found.", "The remaining notes are on the crystal's structure and ground state.", "The crystal's relaxation began in space group Ia-3d with 80 atoms in the primitive cell, and didn't keep that symmetry."]}, "run_times": {"this_property": ["r²SCAN+U single point, 100 runs (spin-polarised): from 97 s (80 atoms, 32 k-points) to 6.1 min (160 atoms, 16 k-points) on 16 vCPUs (AMD EPYC), summing to 5.2 h.", "PBEsol+U single point, 3 runs (80 atoms, spin-polarised): from 25 s (16 k-points) to 57 s (45 k-points) on 16 vCPUs (AMD EPYC), summing to 1.8 min.", "PBEsol+U search for the lowest filling of the orbitals (80 atoms, 4 k-points, spin-polarised, light settings): 58 s on 4 vCPUs (AMD EPYC).", "PBEsol+U relaxation (80 atoms, 16 k-points, spin-polarised, 7 steps): 70 s on 16 vCPUs (AMD EPYC).", "PBEsol+U single point with band energies, 2 runs (80 atoms, 45 k-points, spin-polarised): 79 s (bands at 26 k-points) and 79 s (bands at 25 k-points) on 16 vCPUs (AMD EPYC).", "PBEsol+U DFPT permittivity and Born charges with their ground state (80 atoms, 3×3×3 k-mesh, further k-points of its own for the field's response, spin-polarised): 5.9 min on 16 vCPUs (AMD EPYC).", "phonopy, phonon spectrum and thermal properties from given force constants (80 atoms): 26 s on 4 vCPUs (AMD EPYC).", "phonopy, phonon density of states from given force constants (80 atoms): 9 s on 4 vCPUs (AMD EPYC).", "phonopy, phonon dispersion from given force constants (80 atoms): 5 s on 4 vCPUs (Intel Xeon).", "Together these used 86 vCPU-hours."]}}